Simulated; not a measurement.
{"formula": "Gd3NbO7", "space_group": "P-1", "property": "lattice thermal conductivity", "of": {"temperature_K": 600}, "method": {"name": "the phonons' Boltzmann equation with three-phonon, four-phonon and isotope scattering but none by spins, and wave-like tunnelling between branches, on forces from r²SCAN", "program": "The DFT code, phono3py 4.13 and FourPhonon 1.3, with our own scripts for the force constants", "known_error": "In our tests near 300 K, some in PBEsol, crystals that were too anharmonic for this method or had imaginary modes came out at 0.3 to 4 times the measured value."}, "notes": ["The crystal is taken as perfectly ordered, and any mixing of its elements on one kind of site, as in a solid solution, would usually lower the conductivity, and greatly if their masses differ widely.", "An element's sites are numbered in the order in which the structure lists them.", "Wavevectors q are in the reciprocal axes of the conventional cell.", "The remaining notes are on the crystal's structure and ground state.", "In a wide-gap oxide of Ti, V, Nb, Ta, Mo or W, the gap in r²SCAN is typically 0 to 15% below the measured edge of absorption, by our tests.", "r²SCAN can choose the wrong magnetic order, or give one to a crystal that really has none."], "caution": "Some of these results are doubtful; see the notes after them.", "values": {"conductivity_W_per_m_K": null}, "structure": {"cell": {"a": 6.41, "b": 6.522, "c": 7.625, "alpha": 73.17, "beta": 89.82, "gamma": 82.61}, "sites": [["Gd", "2i", 0.2613, 0.4645, 0.383], ["Gd", "2i", 0.2609, 0.4597, 0.8898], ["Gd", "2i", 0.4537, 0.9931, 0.7502], ["Nb", "1a", 0, 0, 0], ["Nb", "1b", 0, 0, 0.5], ["O", "2i", 0.0767, 0.6727, 0.1015], ["O", "2i", 0.0788, 0.6796, 0.5567], ["O", "2i", 0.0811, 0.9644, 0.7598], ["O", "2i", 0.2879, 0.0689, 0.0158], ["O", "2i", 0.2889, 0.0699, 0.4504], ["O", "2i", 0.4421, 0.3496, 0.6645], ["O", "2i", 0.4575, 0.3623, 0.1587]], "relaxed_in": "r²SCAN", "starting_structure": "a calculated one from the Alexandria database"}, "ground_state": {"method": "r²SCAN", "program": "dft", "energy_above_hull_meV_per_atom": 0, "magnetic_order": "ferrimagnetic", "kind_of_order_is_decided_in_this_method": false}, "notes_on_the_results": {"notes": ["The conductivity isn't settled, since at 600 K the calculated widths of its phonons are on average 10.1% of their frequencies, and we trust this perturbation theory only up to 8%. The fitted force constants give no imaginary phonon.", "The solution itself came to 1.67 W/(m K), as a mean over directions. That and the figures below may be far off, and count as no values. In our tests, crystals that were too anharmonic mostly came out at 0.4 to 0.9 times their measured conductivities, but CuI at 4 times. The force constants were fitted to the forces in 142 randomly displaced supercells, with Born charges found by perturbation theory with PBEsol, on the crystal as relaxed in that.", "By direction, the solution came to 1.55 W/(m K) along a, 1.61 along b and 1.87 along c, and its principal values are 1.43, 1.68 and 1.89. The lowest lies 35° from the normal to b and c.", "The forces are those of the ferrimagnetic state that was calculated, at 0 K. Its spins then have less symmetry than the crystal, so the fit averages the force constants over their domains, and misses the harmonic forces by 0.2%. Heat that the spins carry is left out, and so is their scattering of phonons. That scattering would lower the lattice's part, above all where the spins are disordered. In our test at 300 K, MnF₂, MnO and MnTe, and NiO and Fe₂O₃ with a U, came out at 0.7 to 1.4 times their measured conductivities, but Cr₂O₃ at 3.4 times.", "The heat capacity is 2.83 MJ/(m³ K). In displacements as large as classical thermal motion's, the cubic forces are 20% of the harmonic ones. The strongest bonds set that figure, which says little of a loosely held atom. Over all the modes, most of which carry little heat, the phonons' widths are on average 10.1% of their frequencies. Four-phonon collisions make 22% of the scattering of those that carry the heat.", "Half of the heat is carried by phonons below 48 cm⁻¹, and nine tenths below 406, in a spectrum that reaches 848. Half is carried by free paths of over 8.2 nm, in modes that hold 0.42% of the heat capacity. Half is carried by phonons that are faster than 2.8 km/s, and half by those that live longer than 2.9 ps. These medians follow whichever modes still carry the heat, so more scattering can raise them.", "By frequency, in steps of 100 cm⁻¹ from zero, the shares of the heat are 70, 13, 3, 3, 2, 2 and 3%, with 3% above 700. By branch, counted from the lowest at each wavevector, the first 6 carry 18, 31, 14, 1, 2 and 1%, and the other 60 together 32%.", "These are the 8 modes with the largest shares of the heat on this mesh of 343 wavevectors, each with its number of equivalent wavevectors, its frequency, speed and lifetime, and their joint share: branch 2 at q = (0, 0, 1/7), ×2, 23 cm⁻¹, 3.4 km/s, 29 ps, 5.3%; branch 3 at q = (1/7, 0, 0), ×2, 45 cm⁻¹, 5.8 km/s, 7.6 ps, 4.9%; branch 1 at q = (1/7, 0, 0), ×2, 24 cm⁻¹, 3.2 km/s, 13 ps, 2.6%; branch 2 at q = (0, 1/7, 0), ×2, 25 cm⁻¹, 3.1 km/s, 14 ps, 2.4%; branch 2 at q = (1/7, 1/7, 0), ×2, 33 cm⁻¹, 3.0 km/s, 14 ps, 2.3%; branch 2 at q = (1/7, 0, 0), ×2, 25 cm⁻¹, 3.2 km/s, 11 ps, 2.2%; branch 3 at q = (0, 1/7, 0), ×2, 43 cm⁻¹, 5.4 km/s, 3.9 ps, 2.1%; branch 2 at q = (1/7, 0, −1/7), ×2, 32 cm⁻¹, 3.1 km/s, 14 ps, 2.1%. The modes nearest Γ also stand for the longer waves that the mesh misses, so their shares, and those of the lowest frequencies, depend on the mesh. The four-phonon rates are sampled at random, so the lifetime and share of a mode that is scattered mostly that way can be far off.", "It would be 17% higher without four-phonon scattering, the same with one isotope of each element, and the same by relaxation times, which treat every collision as resisting the flow. Tunnelling between modes gives 52% of it, or 0.86 W/(m K), which is left out of the shares of the heat above. Our own correction for the longest sound waves, which phono3py's mesh samples poorly, gives 8% of the conductivity. In grains of 100 nm, whose walls scatter every phonon, it is 1.54 W/(m K), or 92% as much. That includes 0.86 W/(m K) of tunnelling, which was calculated again with the walls' scattering added to the modes' widths. Of the heat in those grains, tunnelling aside, half is carried below 58 cm⁻¹ and nine tenths below 492, and the lowest three branches carry 57%. With tunnelling, the conductivity within such a grain is 1.40 W/(m K) along a, 1.52 along b and 1.74 along c. Tunnelling isn't calculated again for the mean values without four-phonon scattering and with one isotope of each element, but is held at 0.86 W/(m K).", "By the fitted force constants, the lowest optical mode at Γ is 67 cm⁻¹, with 53% of its kinetic energy on Gd (30% on Gd2 and 13% on Gd1), 33% on Nb (22% on Nb2 and 11% on Nb1) and 14% on O; and the lowest mode of the waves that double the cell, at q = (1/2, 1/2, 1/2), is 41 cm⁻¹, with 51% of its kinetic energy on Gd (38% on Gd2) and 44% on O (21% on O3 and 15% on O2). A mode can be low because its atoms are heavy, so these shares needn't show which atom is held most loosely.", "At 600 K its phonons are strongly damped. Heat then also shifts their frequencies, which is left out, and can change the value by a third or more.", "A separate calculation of its harmonic spectrum, by frozen waves, found no imaginary mode at its own wavevectors.", "The remaining notes are on the crystal's structure and ground state.", "The magnetic order is undecided, since the lowest states are too close to rank with confidence. Its opposed Gd moments are equal, as in an antiferromagnet, and it counts as ferrimagnetic only because no symmetry relates their sites.", "The gap depends on the order: in r²SCAN and on the same k-points, another state, with a net moment of 7.0 μB per formula unit, has a gap that is 0.06 eV narrower."]}, "run_times": {"this_property": ["Drawing of randomly displaced supercells: 4 s on 4 vCPUs (Intel Xeon).", "r²SCAN single point, 146 runs (spin-polarised): from 14 s (66 atoms, 4 k-points) to 2.3 min (110 atoms, 4 k-points) on 16 vCPUs, summing to 1.7 h.", "PBEsol single point (22 atoms, 36 k-points, spin-polarised): 42 s on 4 vCPUs (AMD EPYC).", "PBEsol single point (22 atoms, 144 k-points, spin-polarised): 38 s on 16 vCPUs (AMD EPYC).", "PBEsol relaxation (22 atoms, 36 k-points, spin-polarised, 6 steps): 33 s on 16 vCPUs (AMD EPYC).", "PBEsol single point with band energies, 2 runs (22 atoms, 144 k-points, spin-polarised): 61 s (bands at 38 k-points) and 1.7 min (bands at 146 k-points) on 16 vCPUs (AMD EPYC).", "PBEsol DFPT permittivity and Born charges with their ground state (22 atoms, 60 k-points, 144-point k-mesh for the field's response in a reduced basis, spin-polarised): 6.5 min on 16 vCPUs (AMD EPYC).", "phono3py and FourPhonon, phonon Boltzmann transport with three-phonon scattering and randomly sampled four-phonon processes, after a fit of force constants to given forces (22 atoms, 343 three-phonon q-points): 15 min on 16 vCPUs (AMD EPYC).", "Together these used 34 vCPU-hours."]}}